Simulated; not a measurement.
{"formula": "La2Sc2Si2O", "space_group": "I4/mmm", "property": "orbital make-up of the electronic states", "method": {"name": "r²SCAN, with Löwdin's projections of the states", "program": "our DFT code", "known_error": "In our tests on 61 crystals, our DFT code and VASP agreed within 0.05 eV on a centre and 1 point on a share nine times in ten, but another choice of orbitals often changes a share by 10 to 60% of itself, and typically moves a centre by 0.1 eV, or by 0.3 for an early metal's d and 0.7 for a metal's p."}, "notes": ["Our DFT code projects the states on free atoms' orbitals, made orthogonal by Löwdin's method, and our own script averages over energy, so counts and shares are approximate.", "A shell's centre is the mean energy of the middle 80% of its filled states, over all its element's atoms, and its marks are the means around their 10% and 90% points. Its count includes its share of the bonds, so a formally empty shell has one too.", "What a shell has below the lowest energy that is counted, as in the 2s bands of N, O and F, is left out, so its count can be short.", "Energies are from the Fermi level, and states are counted down to −12 eV. A shell may have gaps between its marks, so its centre is a mean and needn't be a level. Weight in a distant band can pull a mark far out, and the centre too.", "Densities of states are of both spins, and are converged to about 5%, except beside narrow peaks and in dips. Those at the Fermi level are averaged over about 0.1 eV, so beside a steep edge they take in its tail.", "The rest of the states lies in shells that aren't named, such as most elements' outer s, or in no orbital, as between the atoms. Most metals' empty p shells aren't projected on, so their neighbours' counts and shares take in part of that weight.", "The d shells of La and Sc are wide enough to take in part of the neighbours' states, so their weight in the filled states and at the Fermi level can be too high.", "The f shell of La is empty in the free atom, so its count is mixed in from other states, and its weight in the filled states and at the Fermi level depends much on the projection.", "The remaining notes are on the crystal's structure and ground state.", "r²SCAN can give a metal moments that are too large, or that the real one lacks, and can choose the wrong order."], "structure": {"cell": {"a": 4.316, "c": 16.251}, "sites": [["La", "4e", 0, 0, 0.1736], ["Sc", "4c", 0, 0.5, 0], ["Si", "4e", 0, 0, 0.3803], ["O", "2a", 0, 0, 0]], "relaxed_in": "r²SCAN", "starting_structure": "a calculated one from the Alexandria database"}, "values": {"filled_shells": {"La 5d": {"electrons_per_atom": 2.1, "centre_eV": -2.04, "lower_mark_eV": -6.4, "upper_mark_eV": -0.4}, "La 4f": {"electrons_per_atom": 0.1, "centre_eV": -1.54, "lower_mark_eV": -4.9, "upper_mark_eV": -0.2}, "Sc 3d": {"electrons_per_atom": 1.7, "centre_eV": -2.96, "lower_mark_eV": -7.0, "upper_mark_eV": -0.5}, "Si 3p": {"electrons_per_atom": 3.2, "centre_eV": -2.08, "lower_mark_eV": -3.1, "upper_mark_eV": -1.1}, "O 2p": {"electrons_per_atom": 4.9, "centre_eV": -6.19, "lower_mark_eV": -7.1, "upper_mark_eV": -5.6}}, "states_at_the_fermi_level_per_eV_per_atom": 0.41, "mean_states_per_eV_per_atom_in_ranges_from_the_fermi_level": {"−1.5 to 0 eV": 0.38, "−0.3 to 0 eV": 0.35, "0 to 0.3 eV": 0.52, "0 to 1.5 eV": 0.84}, "shares_at_the_fermi_level_percent": {"Sc 3d": 45, "La 5d": 31, "Si 3p": 10, "La 4f": 5, "O 2p": 1, "the rest": 8}, "states_at_the_fermi_level_per_eV_per_atom_of_its_element": {"La 5d": 0.45, "La 4f": 0.075, "Sc 3d": 0.65, "Si 3p": 0.15, "O 2p": 0.028}}, "ground_state": {"method": "r²SCAN", "program": "our DFT code", "energy_above_hull_meV_per_atom": 0, "magnetic_order": "ferromagnetic"}, "notes_on_the_results": {"notes": ["Within 1.5 eV of the Fermi level the density of states, per eV and atom and averaged over about 0.1 eV, is highest (1.23) at the upper end of that range. Within 1.5 eV of the Fermi level it is lowest (0.23) at −0.75 eV."]}, "run_times": {"this_property": ["Our DFT code, r²SCAN single point with density of states (7 atoms, 9×9×9 k-mesh, 16×16×16 k-mesh for the density of states, spin-polarised): 52 s on 16 vCPUs (AMD EPYC)."]}}